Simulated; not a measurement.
{"formula": "EuVO4", "space_group": "I4_1/amd", "property": "relaxed structure and ground state", "method": {"name": "PBE", "program": "dft", "in_general": "The crystal is relaxed with density functional theory in a plane-wave PAW code, using PBE, a GGA functional, with spin. DFT starts from a learned potential's guess (PET-MAD or PET-OMat) where that lies near the starting structure, and from the starting structure too where the guess goes far. A few collinear magnetic orders are tried wherever a moment survives, and the relaxation keeps the starting symmetry unless such an order lowers it. All this is at 0 K, for perfectly ordered crystals, without zero-point energy, spin–orbit coupling, a Hubbard U or long-range dispersion forces.", "caveats": ["The ground state's runs didn't search the filling of the open d or f shell, so a state of lower energy, perhaps with a gap, may have been missed."]}, "caution": "Some of these results are doubtful; see the notes after them.", "values": {"volume_Å3_per_atom": 14.39, "density_g_per_cm3": 5.13, "formation_energy_eV_per_atom": -2.74, "band_gap_eV": 0.0, "magnetic_order": "ferromagnetic", "net_spin_moment_μB_per_formula_unit": 6.0, "largest_atomic_spin_moment_μB": 6.02}, "structure": {"origin_choice": 2, "cell": {"a": 7.339, "c": 6.412}, "sites": [["Eu", "4a", 0, 0.75, 0.125], ["V", "4b", 0, 0.25, 0.375], ["O", "16h", 0, 0.0689, 0.2046]], "relaxed_in": "PBE", "starting_structure": "a calculated one from the Materials Project", "before_relaxation": {"space_group": "I4_1/amd", "origin_choice": 2, "cell": {"a": 7.295, "c": 6.402}, "sites": [["Eu", "4a", 0, 0.75, 0.125], ["V", "4b", 0, 0.25, 0.375], ["O", "16h", 0, 0.0685, 0.2043]]}}, "notes_on_the_results": {"notes": ["Relaxed EuVO₄: space group I4_1/amd, 12 atoms in the primitive cell, 14.39 Å³ per atom, 5.13 g/cm³", "Neighbours: Eu has 8 O (4 at 2.40 and 4 at 2.50 Å) [distorted EuO₈ triangular dodecahedron]. V has 4 O at 1.72 Å [VO₄ tetrahedron, angles 101 to 114°]. O has 1 V at 1.72 Å and 2 Eu at 2.40 and 2.50 Å. The shortest Eu–V distance is 3.21 Å.", "Formation energy: −2.740 eV per atom, from bcc Eu (space group Im-3m, antiferromagnetic in PBE), bcc V (space group Im-3m) and O₂ molecules.", "A moment of about 6 μB marks Eu as trivalent, or nearly so. The real trivalent ion has no moment in its ground state, since its orbital moment, which is left out here, cancels its spin. PBE also puts its one empty majority-spin 4f level at or just above the Fermi level, which closes any real gap or makes it far too narrow.", "Magnetism: ferromagnetic, with a net moment of 6.00 μB per formula unit (μ₀M = 0.810 T). The moments within atomic spheres, whose radii are about 0.4 of each atom's shortest bond and so grow with it, are Eu 6.02, O −0.05 μB.", "No state is clearly lower than this one, of those found from 14 collinear starts. On the structure relaxed from parallel spins, rougher runs with fewer k-points give the states these energies in meV per Eu, by the share of Eu–Eu pairs that are opposed: parallel, 0; 1/4 at 4.00 Å and 1/4 at 6.05 Å, +16.2; 1/4 at 4.00 Å and 3/4 at 6.05 Å, +19.5; half at 4.00 Å and half at 6.05 Å, +24; all at 4.00 Å and all at 6.05 Å, +38. With each relaxed and with the full k-points, the best other state of short period lies 18.4 meV per Eu higher. An order that turns over less often, as with two layers up and two down, or unevenly, as with one spin in four, lies closer to parallel spins, at +14.6 meV per Eu with the full k-points, but isn't counted as the best other state. The list leaves out further states, from +32 up.", "Band gap (PBE): none, as the valence and conduction bands overlap, by at least 0.06 eV. The density of states at the Fermi level, averaged over about 0.1 eV, is 1.68 per eV per atom. Its spin polarisation is 100%, in favour of the majority spin. It is a half-metal: the minority spin has a gap of 3.17 eV, with the Fermi level 0.60 eV above the gap's lower edge. But PBE puts europium's filled 4f states too high, which often closes a gap, and makes what is said of the two spins unreliable. The electrons here nearly fill whole bands, so the real crystal may well be a semiconductor."], "on_the_method": {"caveats": ["A moment of about 6 μB marks Eu as trivalent, or nearly so. The real trivalent ion has no moment in its ground state, since its orbital moment, which is left out here, cancels its spin. PBE also puts its one empty majority-spin 4f level at or just above the Fermi level, which closes any real gap or makes it far too narrow.", "The density of states at the Fermi level, averaged over about 0.1 eV, is 1.68 per eV per atom. Its spin polarisation is 100%, in favour of the majority spin. It is a half-metal: the minority spin has a gap of 3.17 eV, with the Fermi level 0.60 eV above the gap's lower edge. But PBE puts europium's filled 4f states too high, which often closes a gap, and makes what is said of the two spins unreliable."]}}, "run_times": {"this_calculation": ["PBE single point, 7 runs (12 atoms, spin-polarised): from 14 s (4×4×4 k-mesh, light settings) to 70 s (8×8×8 k-mesh) on 4 vCPUs (Intel Xeon), summing to 2.9 min.", "PBE relaxation (12 atoms, 6×6×6 k-mesh, spin-polarised, 5 steps): 28 s on 16 vCPUs (Intel Xeon).", "PBE single point, 8 runs (spin-polarised, light settings): from 11 s (12 atoms, 4×4×4 k-mesh) to 24 s (24 atoms, 48 k-points) on 4 vCPUs (Intel Xeon), summing to 2.2 min.", "PBE single point, 7 runs (spin-polarised): from 7 s (24 atoms, 64 k-points, light settings) to 60 s (48 atoms, 128 k-points) on 16 vCPUs, summing to 3.1 min.", "PBE relaxation, 6 runs (spin-polarised): from 16 s (24 atoms, 108 k-points, 6 steps) to 65 s (48 atoms, 60 k-points, 6 steps) on 16 vCPUs, summing to 3.2 min.", "PBE single point with band energies (12 atoms, 8×8×8 k-mesh, bands at 146 k-points, spin-polarised): 32 s on 16 vCPUs (Intel Xeon).", "PBE single point with band energies (12 atoms, 8×8×8 k-mesh, bands at 9 k-points, spin-polarised): 1.7 min on 4 vCPUs (Intel Xeon).", "Together these used 2.4 vCPU-hours."]}}